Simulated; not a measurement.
{"formula": "NaNdTiO4", "space_group": "P4/nmm", "property": "point defect", "of": {"defect": "Mg on Nd's site"}, "method": {"name": "r²SCAN supercell at one k-point, searched from several starting structures in PBEsol, corrected for its size, and set against HSE06's band edges", "program": "VASP 6.6.1, with our DFT code for the band edges and the permittivity, and pydefect 0.10.1 for the correction", "known_error": "Twenty-four acceptors' levels were 0.26 eV from measured ones on average, and mostly too deep, and localised holes were up to 0.8 eV too deep; formation energies were 0.5 eV off for Schottky and Frenkel pairs, nearly all in halides, and a like calculation of neutral oxygen vacancies was 0.8 eV off."}, "notes": ["Charges from +1 to −1 were calculated, in a supercell of 112 atoms whose images lie 10.5 Å apart. There, at one mean-value k-point, away from Γ, VASP relaxed twelve defect structures with PBEsol, and then, with r²SCAN, the best at each charge that the defect held. A relaxation stops, often at its first step in the second functional, once it is predicted to gain under 4 meV more in the first or 8 meV in the second, and that gain is counted. One that runs out of steps may have up to 50 meV left. The size correction (after Kumagai and Oba) uses a static permittivity of 11 to 29 by axis.", "Aligned by the mean electrostatic potential, HSE06's valence-band top lies 0.73 eV below r²SCAN's, and its conduction-band bottom 0.53 eV above r²SCAN's, whose gap is 3.03 eV with the supercell's settings. The 4f electrons of Nd are held in the core, so any band edge, level or trapping that they would bring is left out. Unless it is said below, a deep level stays put while those edges move, so its depth changes by that edge's shift.", "Only the nearest neighbours are listed, so longer bonds may be left out. In such a compound of Ti, HSE06's gap may be too wide as well as too narrow, and the levels' depths err with it. The edges' error also passes into the formation energies of charged states, and of those with a shallow or localised carrier.", "The remaining notes are on the crystal's structure and ground state.", "Nd is calculated as trivalent, with its 4f electrons held in the core, so their moment and levels are left out. Its PAW file is pslibrary's, regenerated with an added f projector that was set by agreement with VASP.", "The gap in r²SCAN is usually too narrow, but the 4f levels that are left out, above all Pr's and Tb's, can really lie inside a wide gap, and make the real one narrower still."], "caution": "Some of these results are doubtful; see the notes after them.", "structure": {"origin_choice": 2, "cell": {"a": 3.722, "c": 13.024}, "sites": [["Na", "2c", 0.25, 0.25, 0.0825], ["Nd", "2c", 0.25, 0.25, 0.3912], ["Ti", "2c", 0.25, 0.25, 0.773], ["O", "2c", 0.25, 0.25, 0.5704], ["O", "2c", 0.25, 0.25, 0.9071], ["O", "4f", 0.75, 0.25, 0.2645]], "relaxed_in": "r²SCAN", "starting_structure": "a calculated one from the Materials Project"}, "values": {"host_band_gap_eV": 4.28, "stable_charges": [0, -1], "further_charges_may_be_stable": true, "transition_levels": [{"charges": "0/-1", "above_valence_band_eV": 1.3, "below_conduction_band_eV": 2.99, "kind": "hole localised at the defect"}], "formation_energy_with_fermi_level_at_valence_band_top_eV": {"0": 2.59, "-1": 3.89}, "formation_energy_with_fermi_level_in_mid_gap_eV": 1.75, "growth_for_these_energies": {"favours_the_defect": "most", "chemical_potentials_from_elements_at_0_K_eV": {"Mg": -4.85, "Nd": -7.6}, "in_equilibrium_with": ["O₂ gas at 1000 K and 1 bar", "solid Na₂TiO₃ from Alexandria", "solid MgO from the Materials Project", "solid NaNdTi₂O₆ from our own calculations"]}, "unpaired_electrons_outside_4f_shells": {"0": 1, "-1": 0}, "capture_of_a_carrier": {"charge_before": 0, "captures": "electron", "zero_phonon_line_eV": 2.99, "relaxation_energy_eV": 1.19, "mean_phonon_energy_meV": 45, "huang_rhys_factor": null, "classical_barrier_to_nonradiative_capture_eV": 0.68, "emission_peak_if_radiative_eV": 1.8, "emission_width_at_300_K_eV": 0.65}}, "ground_state": {"method": "r²SCAN", "program": "our DFT code", "energy_above_hull_meV_per_atom": 0, "magnetic_order_without_4f_moments": "none"}, "notes_on_the_results": {"notes": ["The perfect crystal gains by a distortion that a defect or a carrier set off in another calculation, so it is probably unstable at 0 K, and these numbers are for the undistorted form.", "At the level (0/−1) the hole is localised on a pair of O that were 3.27 Å apart. Its energy is taken from the orbital that it empties, in the distorted cell with that orbital filled, since r²SCAN would spread it out, and moves with the valence-band top from r²SCAN to HSE06. It isn't known whether the defect can turn positive, since no starting structure put a second hole into the first one's distortion.", "At a charge of −1, it has 6 O at 2.09 to 2.31 Å, where Nd had 9 O at 2.33 to 2.68 Å (of which 3 O are now 3.01 to 3.39 Å away), and lies 0.5 Å off the site. At a charge of 0 the defect has the localised hole. It is shared by two O, which close from 3.27 to 2.65 Å and hold 62% and 26% of its orbital.", "At a charge of 0 the defect can capture an electron from the conduction-band bottom, which frees 2.99 eV. The atoms then move, by 7.2 amu^½ Å in mass-weighted distance, and give 1.19 eV to phonons, so the emission peaks at 1.80 eV. Of that relaxation, 0.33 eV is the correction for the cell's size, mostly for the ions' polarisation beyond it. The motion and its forces are only those within the cell. By the forces that set off that motion, the phonons' mean energy is 45 meV, and so the Huang–Rhys factor is 27. That makes the band 0.54 eV wide at half its height in the cold, and 0.65 eV at 300 K. The two states' parabolas cross 0.68 eV up, which is the classical barrier to capture without light. Any error in HSE06's gap passes into these energies. Stiff modes rule the phonons' mean energy, and far softer ones the atoms' motion, so that Huang–Rhys factor can't be trusted. In our tests in GaN, this method's emission peaks were 0.15 to 0.9 eV too low.", "At a charge of +1, r²SCAN's own state would be stable. It is left out, since this method can't put a further hole's energy on the same footing as the trapped first one's, so the defect may well turn positive.", "These further numbers aren't settled. A state at a charge of +1 isn't counted, since this method can't put a further, loosely held hole on the same footing as the trapped first one. If it is counted, then by r²SCAN's own states, at +1, 0 and −1, without the trapped one, (+1/0) lies 0.90 eV above the valence-band top.", "By this method a hole also traps itself in the perfect crystal, by 0.51 eV, so no more than the rest of its depth binds it to the defect.", "O₂ is taken as no richer than at 1000 K and 1 bar, and all else is at 0 K. With the Fermi level less than 0.40 eV below the conduction-band bottom its energy is below zero, so it would form until it had pushed the Fermi level back."]}, "run_times": {"this_property": ["Our DFT code, r²SCAN single point (14 atoms, 50 k-points): 7 s on 4 vCPUs (AMD EPYC).", "Our DFT code, HSE06 single point with band energies (14 atoms, 36 k-points, bands at 1 k-point): 48 s on 16 vCPUs (AMD EPYC).", "Our DFT code, r²SCAN single point with band energies (14 atoms, 128 k-points, bands at 4 k-points): 8 s on 4 vCPUs (AMD EPYC).", "Our DFT code, r²SCAN DFPT Γ-point phonons, permittivity and Born charges with their ground state (14 atoms, 50 k-points, 144-point k-mesh for the field's response in a reduced basis, 288-point k-mesh for the sum of the electric susceptibility): 3.0 min on 16 vCPUs (AMD EPYC).", "pydefect, finite-size charge corrections, 24 runs: 2 to 7 s each on 4 vCPUs, summing to 83 s.", "Its runs, timed or not, include those on the perfect crystal, and any on an element, but not those behind its hull of competing phases."]}}